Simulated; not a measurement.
{"formula": "Hf2Ti2N3", "space_group": "C2/m", "property": "Bader charges", "method": {"name": "r²SCAN, with Bader's analysis of the density", "program": "our DFT code", "known_error": "In our tests on over 100 crystals, our DFT code's and VASP's mean charges of an element differed by 0.01 e in the median, and by about 0.3 e at most, in perchlorates, where our DFT code's match a calculation with all the electrons."}, "notes": ["A Bader charge is not an oxidation state: in a salt it's usually smaller, and in an alloy it also counts how the atoms share the space.", "Our own script averages the atoms' charges, and gives any maximum of the density on a bond between two like atoms of a non-metal or metalloid to those atoms.", "Electrons between the atoms, as in an electride, count as an atom's unless the density has a maximum there.", "The values leave out spin–orbit coupling."], "values": {"mean_charges_e": {"Hf": 1.71, "Ti": 1.24, "N": -1.97}, "mean_basin_volumes_Å3": {"Hf": 13.3, "Ti": 11.1, "N": 11.7}}, "structure": {"cell": {"a": 10.553, "b": 3.137, "c": 5.27, "beta": 105.55}, "sites": [["Hf", "4i", 0.3841, 0, 0.1541], ["Ti", "4i", 0.1428, 0, 0.3559], ["N", "2a", 0, 0, 0], ["N", "4i", 0.2477, 0, 0.7531]], "relaxed_in": "r²SCAN", "starting_structure": "a calculated one from the Open Quantum Materials Database"}, "ground_state": {"method": "r²SCAN", "program": "our DFT code", "energy_above_hull_meV_per_atom": 0, "magnetic_order": "none"}, "run_times": {"this_property": ["Our DFT code, r²SCAN single point with Bader charges (7 atoms, 1,024 k-points): 36 s on 4 vCPUs (AMD EPYC)."]}}